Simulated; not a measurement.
{"formula": "Rb2La2PaS6", "space_group": "C2/m", "property": "effective masses", "method": {"name": "r²SCAN+rVV10 without spin–orbit coupling or phonons, as the bare bands' conductivity masses, averaged over each edge's carriers at 300 K", "program": "The DFT code and BoltzTraP2 26.3.1"}, "notes": ["A carrier's mass is the harmonic mean over directions.", "The distance to the next band is the least at one k-point, among the states within 0.1 eV of the edge.", "A density-of-states mass is that of one band with both spins which would hold as many carriers.", "The moments are held in their order, which a real crystal may have lost at 300 K. Another order, even of nearly the same energy, can halve or double a heavy mass.", "Values are capped at 50 mₑ. A heavier mass is only rough, and the interpolation's noise can make it far too light.", "In reality an actinide's 5f bands are much changed by spin–orbit coupling and by correlation, which are left out, so the figures for any edge that is made of them are only a rough guide.", "Coordinates of k are in the reciprocal axes of the conventional cell.", "The remaining notes are on the crystal's structure and ground state.", "Few compounds of Pa have been made, so a missing competing phase is likelier than usual.", "A partly filled 5f shell has several states in r²SCAN, and a calculation can end in one that is up to 0.1 eV per atom above the lowest, with another gap and another ranking of the magnetic orders.", "r²SCAN puts the filled 5f levels of protactinium too high and the empty ones too low, so the real gap may be much wider than r²SCAN's.", "With spin–orbit coupling a gap in r²SCAN+rVV10 is usually too narrow, so it needn't be nearer the real one than the gap without.", "r²SCAN+rVV10 can choose the wrong magnetic order, or give one to a crystal that really has none."], "caution": "Some of these results are doubtful; see the notes after them.", "structure": {"cell": {"a": 7.33, "b": 12.583, "c": 8.069, "beta": 107.76}, "sites": [["Rb", "4g", 0, 0.17, 0], ["La", "4h", 0, 0.3345, 0.5], ["Pa", "2c", 0, 0, 0.5], ["S", "4i", 0.2489, 0, 0.3069], ["S", "8j", 0.2228, 0.1606, 0.6924]], "relaxed_in": "r²SCAN+rVV10", "starting_structure": "a calculated one from the Alexandria database"}, "values": {"electron_mass_mₑ": 3.5, "electron_masses_by_direction_mₑ": {"at 6° from the normal to the bc plane": 2.9, "along b": 3.0, "at 6° from c": 5.5}, "electron_density_of_states_mass_mₑ": 3.7, "effective_density_of_conduction_states_at_300_K_per_cm3": 1.8e+20, "conduction_bottom_at": "zone-boundary point k = (0, 1, 0)", "distance_to_the_next_conduction_band_of_its_spin_eV": 0.0, "distance_to_the_conduction_bottom_of_the_other_spin_eV": 0.08, "hole_mass_mₑ": "over 50", "hole_masses_by_direction_mₑ": {"at 3° from a": 30, "along b": 48, "at 3° from the normal to the ab plane": "over 50"}, "hole_density_of_states_mass_mₑ": 10, "effective_density_of_valence_states_at_300_K_per_cm3": 8.2e+20, "valence_top_at": "Γ", "distance_to_the_next_valence_band_of_its_spin_eV": 2.24, "distance_to_the_valence_top_of_the_other_spin_eV": 2.29}, "ground_state": {"method": "r²SCAN+rVV10", "program": "dft", "energy_above_hull_meV_per_atom": 42, "magnetic_order": "ferromagnetic", "kind_of_order_is_decided_in_this_method": false}, "notes_on_the_results": {"notes": ["Holes, whose edge lies at Γ: 30.3 mₑ at 3° from a, 47.8 along b and 240 at 3° from the normal to the ab plane, with a harmonic mean of 52. Their density-of-states mass, that of one band with both spins which would hold as many carriers as all their valleys do, is 10.2 mₑ. At the edge's own wavevector, the next band of its spin lies 2.48 eV lower. Among the states within 0.1 eV of the edge, that vertical distance falls to about 2.24 eV. The other spin's edge lies about 2.29 eV lower.", "HSE06 puts the valence top at zone-boundary point k = (0, 1, 0), so the holes' masses may differ from these.", "The gap of these bands, 0.77 eV, is well under HSE06's, 2.04, so their edges may be other states than the real ones, or have other shapes.", "The remaining notes are on the crystal's structure and ground state.", "The ground state's moments on protactinium are the spins alone, without the orbital moments that spin–orbit coupling brings. The real moments on protactinium, and their order, may be quite different, or they may vanish.", "The magnetic order is undecided, since the lowest states are too close to rank with confidence."], "on_the_method": {"known_error": "We have no test on magnets or on bands as narrow as its electrons' and holes', whose masses depend strongly on the functional, and whose real carriers often hop as small polarons."}}, "run_times": {"this_property": ["r²SCAN+rVV10 single point with band energies, 6 runs (11 atoms, 108 k-points, spin-polarised): from 15 s (bands at 9 k-points) to 63 s (bands at 296 k-points) on 16 vCPUs (Intel Xeon), summing to 4.0 min.", "BoltzTraP2, band interpolation and Boltzmann transport (11 atoms, 9 bands, 581 irreducible k-points): 27 s on 4 vCPUs (Intel Xeon).", "Together these used 66 vCPU-minutes."]}}